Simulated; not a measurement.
{"series": "Au adatoms on Ag(111), under strain", "what_changes": "the biaxial strain", "about": "These values are gathered from the members' own records, and the series may have further members that aren't given here. A pair of members is compared in the methods that have both. The methods disagree on it if two put it in opposite orders, each by more than any stated margin, and it's otherwise too close to tell if one is within that margin. Signs are counted likewise. A percentage is null where the mean size is within the margin. Agreement between methods doesn't show that they're right.", "quantities": [{"quantity": "barrier for hopping, in the easiest direction, in eV", "methods_and_checks": [{"for": ["3% of biaxial compression", "1.5% of biaxial compression", "1.5% of biaxial tension", "3% of biaxial tension"], "about": "Plane-wave PAW in the DFT code. Sites and paths were searched on a learned potential that was corrected to each member's first method, and were converged in every semilocal one, while any hybrid's values are single points. A barrier for hopping is the highest saddle on the lowest route that was found from the adatom's lowest site to a copy of it, less that site's energy. On flat faces, mostly of metals, r²SCAN+rVV10's barriers have a median error of 26% against 87 measurements, which misses our mark of 20%. No strained, capped, alloyed or partly covered metal was among them."}, {"for": ["no strain"], "about": "Plane-wave PAW in the DFT code. Sites and paths were searched on a learned potential that was corrected to each member's first method, and were converged in every semilocal one, while any hybrid's values are single points. A barrier for hopping is the highest saddle on the lowest route that was found from the adatom's lowest site to a copy of it, less that site's energy. On flat faces, mostly of metals, r²SCAN+rVV10's barriers have a median error of 26% against 87 measurements, which misses our mark of 20%."}], "members": [{"member": "3% of biaxial compression", "r²SCAN+rVV10": 0.054, "PBEsol": 0.063, "RPBE": 0.058}, {"member": "1.5% of biaxial compression", "r²SCAN+rVV10": 0.07, "PBEsol": 0.079, "RPBE": 0.07}, {"member": "no strain", "r²SCAN+rVV10": 0.08, "PBEsol": 0.089, "RPBE": 0.078}, {"member": "1.5% of biaxial tension", "r²SCAN+rVV10": 0.086, "PBEsol": 0.095, "RPBE": 0.083}, {"member": "3% of biaxial tension", "r²SCAN+rVV10": 0.087, "PBEsol": 0.097, "RPBE": 0.086}], "agreement": {"margin": 0.02, "all methods": {"on_each_member's_sign": {"agree": 5, "disagree": 0}, "on_each_pair's_order": {"agree": 2, "disagree": 0, "too_close_to_tell": 8}}, "PBEsol against r²SCAN+rVV10": {"on_each_member's_sign": {"agree": 5, "disagree": 0}, "on_each_pair's_order": {"agree": 3, "disagree": 0, "too_close_to_tell": 7}, "mean_difference": 0.0092, "mean_absolute_difference_as_percent_of_the_mean_size": 12.2, "mean_absolute_difference_in_changes_between_members_as_percent_of_their_mean_size": null}, "RPBE against r²SCAN+rVV10": {"on_each_member's_sign": {"agree": 5, "disagree": 0}, "on_each_pair's_order": {"agree": 2, "disagree": 0, "too_close_to_tell": 8}, "mean_difference": -0.0004, "mean_absolute_difference_as_percent_of_the_mean_size": 2.7, "mean_absolute_difference_in_changes_between_members_as_percent_of_their_mean_size": null}}}, {"quantity": "adsorption energy, in eV", "methods_and_checks": ["Plane-wave PAW in the DFT code. Sites and paths were searched on a learned potential that was corrected to each member's first method, and were converged in every semilocal one, while any hybrid's values are single points. An adsorption energy is from the clean slab and the free atom, and is negative where the atom binds. Against 26 measured adsorption energies of metal atoms, nearly all on metals, r²SCAN+rVV10's median error is 26% (0.53 eV; always guessing the measured median gives 15%), and it binds too strongly in 21. That misses our mark of 10%."], "members": [{"member": "3% of biaxial compression", "r²SCAN+rVV10": -2.943, "PBEsol": -2.808, "RPBE": -1.994}, {"member": "1.5% of biaxial compression", "r²SCAN+rVV10": -3.006, "PBEsol": -2.911, "RPBE": -2.048}, {"member": "no strain", "r²SCAN+rVV10": -3.099, "PBEsol": -2.984, "RPBE": -2.129}, {"member": "1.5% of biaxial tension", "r²SCAN+rVV10": -3.159, "PBEsol": -3.008, "RPBE": -2.18}, {"member": "3% of biaxial tension", "r²SCAN+rVV10": -3.195, "PBEsol": -3.031, "RPBE": -2.226}], "agreement": {"margin": 0.02, "all methods": {"on_each_member's_sign": {"agree": 5, "disagree": 0}, "on_each_pair's_order": {"agree": 10, "disagree": 0}}, "PBEsol against r²SCAN+rVV10": {"on_each_member's_sign": {"agree": 5, "disagree": 0}, "on_each_pair's_order": {"agree": 10, "disagree": 0}, "mean_difference": 0.132, "mean_absolute_difference_as_percent_of_the_mean_size": 4.3, "mean_absolute_difference_in_changes_between_members_as_percent_of_their_mean_size": 26.5}, "RPBE against r²SCAN+rVV10": {"on_each_member's_sign": {"agree": 5, "disagree": 0}, "on_each_pair's_order": {"agree": 10, "disagree": 0}, "mean_difference": 0.965, "mean_absolute_difference_as_percent_of_the_mean_size": 31.3, "mean_absolute_difference_in_changes_between_members_as_percent_of_their_mean_size": 11.0}}}]}